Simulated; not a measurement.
{"formula": "MgCuIn", "space_group": "Pnma", "property": "relaxed structure and formation energy", "method": {"name": "r²SCAN", "program": "dft", "known_error": "On alloys and other crystals with few anions or none in our tests, it missed measured formation enthalpies by 0.05 eV per atom and volumes by 1.5% on average. Its competing phases and elements may have used any of our builds. Put on one zero, their energies agreed within 0.13 meV per atom in nine of ten, but about one magnetic run in fifty ended in another state."}, "notes": ["A learned potential took the relaxation's first steps, and DFT finished it. No distortion of lower symmetry was looked for, except any that an order of spins or orbitals brings, so the crystal may be unstable against one.", "The hull is built from a list of measured and predicted phases of these elements, in the same method. Most of those were relaxed by a learned potential and then loosely by DFT, which in a few left the potential's cell as it was.", "In our tests the cohesive energies of 22 transition metals missed by 0.4 eV per atom on average, and a compound carries its elements' errors in proportion.", "The states at the Fermi level are averaged over about 0.1 eV.", "The formation energy is relative to hcp Mg, fcc Cu and tetragonal In."], "values": {"formation_energy_eV_per_atom": -0.106, "energy_above_hull_meV_per_atom": 24, "cohesive_energy_eV_per_atom": 2.77, "band_gap_eV": 0.0, "states_at_fermi_level_per_eV_per_atom": 0.31, "unenhanced_sommerfeld_coefficient_mJ_per_K2_per_mol_of_atoms": 0.73, "density_g_per_cm3": 5.72, "volume_Å3_per_atom": 19.61, "magnetic_order": "none", "dimensions_of_bonding": 3, "is_polar": false, "nearest_neighbours_Å": {"Cu–In": 2.61, "Mg–Cu": 2.66}, "neighbours": {"Mg": "4 Cu (1 at 2.66, 1 at 2.77 and 2 at 2.78 Å) and 6 In at 2.99 to 3.34 Å", "Cu": "4 In (1 at 2.61, 1 at 2.64 and 2 at 2.71 Å), 4 Mg (1 at 2.66, 1 at 2.77 and 2 at 2.78 Å) and 2 Cu at 2.84 Å", "In": "4 Cu (1 at 2.61, 1 at 2.64 and 2 at 2.71 Å) and 6 Mg at 2.99 to 3.34 Å"}, "lowest_mixture_of_other_formulas": [{"formula": "Mg2Cu3In", "space_group": "P6_3/mmc", "share_of_atoms": 0.4, "formation_energy_eV_per_atom": -0.133, "structure_is_by_analogy": true}, {"formula": "MgCu2In2", "space_group": "P-3m1", "share_of_atoms": 0.333, "formation_energy_eV_per_atom": -0.12, "structure_is_by_analogy": true}, {"formula": "MgIn", "space_group": "P4/mmm", "share_of_atoms": 0.267, "formation_energy_eV_per_atom": -0.136, "structure_is_from": "the Materials Project"}], "energy_above_that_mixture_meV_per_atom": 24}, "structure": {"cell": {"a": 8.538, "b": 4.343, "c": 6.346}, "sites": [["Mg", "4c", 0.1151, 0.25, 0.2165], ["Cu", "4c", 0.393, 0.25, 0.9903], ["In", "4c", 0.1455, 0.25, 0.7405]], "relaxed_in": "r²SCAN", "before_relaxation": {"source": "a calculated one from the Alexandria database", "space_group": "Pnma", "cell": {"a": 8.728, "b": 4.312, "c": 6.45}, "sites": [["Mg", "4c", 0.1126, 0.25, 0.2122], ["Cu", "4c", 0.3961, 0.25, 0.9891], ["In", "4c", 0.1477, 0.25, 0.7427]]}}, "notes_on_the_results": {"notes": ["Learned potentials relaxed some other structures of this formula and put them higher, and DFT didn't calculate them. The nearest is in space group Amm2, and is estimated to lie about 110 meV per atom higher.", "The relaxed crystal is itself among the listed phases, one from Alexandria.", "No lower state came from starting with parallel spins."]}, "run_times": {"relaxation_and_ground_state": ["The learned potential PET-MAD, first guess at the structure, which DFT may not use (12 atoms): 13 s on 4 vCPUs (Intel Xeon).", "r²SCAN single point, 5 runs (12 atoms): from 11 s (54 k-points, spin-polarised) to 55 s (360 k-points) on 4 vCPUs (Intel Xeon), summing to 2.3 min.", "r²SCAN relaxation, 2 runs (12 atoms): 11 s (180 k-points, 5 steps) and 24 s (360 k-points, 4 steps) on 16 vCPUs (Intel Xeon).", "r²SCAN single point with band energies (12 atoms, 200 k-points, bands at 180 k-points): 14 s on 16 vCPUs (Intel Xeon).", "Together these used 23 vCPU-minutes."]}}